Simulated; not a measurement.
{"formula": "Fe3C", "space_group": "Pnma", "property": "relaxed structure and ground state", "method": {"name": "PBE0", "program": "dft", "in_general": "The crystal is relaxed with density functional theory in a plane-wave PAW code, using PBE0, a hybrid functional with a quarter of exact exchange, with spin. DFT starts from a learned potential's guess (PET-MAD or PET-OMat) where that lies near the starting structure, and from the starting structure too where the guess goes far. A few collinear magnetic orders are tried wherever a moment survives, and the relaxation keeps the starting symmetry unless such an order lowers it. All this is at 0 K, for perfectly ordered crystals, without zero-point energy, spin–orbit coupling, a Hubbard U or long-range dispersion forces. Here r²SCAN relaxes each crystal first and searches its magnetic orders. PBE0 then relaxes it again on a coarser k-mesh, and its energy is corrected to the usual mesh by the change that r²SCAN shows between the two. In HSE06, where we tested it, that leaves an error of about 2 meV per atom in an insulator, and up to 20 in a metal. Where both functionals give a crystal no moments and a gap of over 0.15 eV, and r²SCAN shows that the coarser mesh displaces its structure, that is corrected in the same way.", "caveats": ["In a magnetic alloy or element, PBE0 has several states of the d orbitals, and one of lower symmetry may lie below this one. In our tests in HSE06 one did in four of eight such metals, by 0.04 to 0.21 eV per atom. Opposed spins can themselves lower the symmetry and reach such a state, so the difference between the two orders may be off by as much."]}, "notes": ["In a magnetic alloy or element, PBE0 has several states of the d orbitals, and one of lower symmetry may lie below this one. In our tests in HSE06 one did in four of eight such metals, by 0.04 to 0.21 eV per atom. Opposed spins can themselves lower the symmetry and reach such a state, so the difference between the two orders may be off by as much.", "PBE0 began from r²SCAN's result, and ran on a coarser k-mesh. Its energy is corrected to the usual mesh by the change that r²SCAN shows between the two, which in a metal leaves it uncertain by 5 to 20 meV per atom."], "structure": {"cell": {"a": 5.273, "b": 6.448, "c": 4.743}, "sites": [["Fe", "4c", 0.0403, 0.25, 0.1722], ["Fe", "8d", 0.1782, 0.0611, 0.6563], ["C", "4c", 0.3651, 0.25, 0.9452]], "relaxed_in": "PBE0", "starting_structure": "a measured one from the Crystallography Open Database", "before_relaxation": {"space_group": "Pnma", "cell": {"a": 5.092, "b": 6.741, "c": 4.527}, "sites": [["Fe", "4c", 0.0388, 0.25, 0.1578], ["Fe", "8d", 0.1834, 0.0689, 0.6656], ["C", "4c", 0.3764, 0.25, 0.9426]]}}, "values": {"volume_Å3_per_atom": 10.08, "density_g_per_cm3": 7.4, "formation_energy_eV_per_atom": 0.242, "band_gap_eV": 0.0, "magnetic_order": "ferromagnetic", "net_spin_moment_μB_per_formula_unit": 8.2, "largest_atomic_spin_moment_μB": 2.86}, "measured": ["Measured at an unlisted temperature: a = 5.092 Å, b = 6.741 Å and c = 4.527 Å (Fruchart et al., Journal of Solid State Chemistry, 1984; COD 1008725). The relaxed volume is 3.8% larger. In the measured cell, the relaxed fractional coordinates put every atom within 0.08 Å of its measured place."], "notes_on_the_results": {"notes": ["Relaxed Fe₃C: space group Pnma, 16 atoms in the primitive cell, 10.08 Å³ per atom, 7.40 g/cm³", "Neighbours: Fe1 has 2 C at 2.02 and 2.04 Å (149° apart) and 12 Fe at 2.45 to 2.83 Å. Fe2 has 3 C (1 at 2.08, 1 at 2.11 and 1 at 2.25 Å) and 11 Fe at 2.44 to 2.83 Å. C has 8 Fe at 2.02 to 2.25 Å.", "Formation energy: 0.242 eV per atom, from ferromagnetic bcc Fe (space group Im-3m) and graphite (space group P6_3/mmc).", "Magnetism: ferromagnetic, with a net moment of 8.20 μB per formula unit (μ₀M = 2.371 T). The moments within atomic spheres, whose radii are about 0.4 of each atom's shortest bond and so grow with it, are Fe1 2.79, Fe2 2.86, C −0.20 μB. r²SCAN searched the magnetic orders from 16 collinear starts, and its best with opposed spins was then relaxed in PBE0 too. In PBE0 that lies 59 meV per Fe above parallel spins, give or take 27 on these k-meshes. In r²SCAN itself, the best order with opposed spins lies 130 meV per Fe above parallel spins.", "r²SCAN had relaxed the crystal to 9.62 Å³ per atom.", "Band gap (PBE0): none, so it is a metal."]}, "run_times": {"this_calculation": ["r²SCAN single point, 10 runs (16 atoms): from 30 s (72 k-points, spin-polarised) to 3.7 min (200 k-points, spin-polarised, light settings) on 4 vCPUs, summing to 19 min.", "r²SCAN single point, 13 runs (spin-polarised): from 20 s (16 atoms, 200 k-points, light settings) to 97 s (16 atoms, 560 k-points) on 16 vCPUs, summing to 10 min.", "r²SCAN relaxation, 6 runs (16 atoms, spin-polarised): from 85 s (240 k-points, 2 steps) to 4.4 min (240 k-points, 10 steps) on 16 vCPUs (Intel Xeon), summing to 18 min.", "PBE0 single point, 4 runs (16 atoms, 72 k-points, spin-polarised): 9.3 to 36 min each on 16 vCPUs, summing to 74 min.", "PBE0 relaxation, 2 runs (16 atoms, 72 k-points, spin-polarised): 38 min (9 steps) and 38 min (7 steps) on 16 vCPUs.", "Together these used 49 vCPU-hours."]}}